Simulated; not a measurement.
{"formula": "Sc3ZnAl3Si2", "space_group": "P-62m", "property": "orbital make-up of the electronic states", "method": {"name": "r²SCAN, with Löwdin's projections of the states", "program": "our DFT code", "known_error": "In our tests on 61 crystals, our DFT code and VASP agreed within 0.05 eV on a centre and 1 point on a share nine times in ten, but another choice of orbitals often changes a share by 10 to 60% of itself, and typically moves a centre by 0.1 eV, or by 0.3 for an early metal's d and 0.7 for a metal's p."}, "notes": ["Our DFT code projects the states on free atoms' orbitals, made orthogonal by Löwdin's method, and our own script averages over energy, so counts and shares are approximate.", "A shell's centre is the mean energy of the middle 80% of its filled states, over all its element's atoms, and its marks are the means around their 10% and 90% points. Its count includes its share of the bonds, so a formally empty shell has one too.", "In our tests against measurement (in arXiv:1505.05245 and arXiv:2007.11150), r²SCAN put the d states of Zn and Cd 1.6 to 3.2 eV too high.", "Energies are from the Fermi level, and states are counted down to −17 eV. A shell may have gaps between its marks, so its centre is a mean and needn't be a level. Weight in a distant band can pull a mark far out, and the centre too.", "Densities of states are of both spins, and are converged to about 5%, except beside narrow peaks and in dips. Those at the Fermi level are averaged over about 0.1 eV, so beside a steep edge they take in its tail.", "The rest of the states lies in shells that aren't named, such as most elements' outer s, or in no orbital, as between the atoms. Most metals' empty p shells aren't projected on, so their neighbours' counts and shares take in part of that weight.", "The d shell of Sc is wide enough to take in part of the neighbours' states, so its weight in the filled states and at the Fermi level can be too high."], "values": {"filled_shells": {"Sc 3d": {"electrons_per_atom": 2.0, "centre_eV": -2.13, "lower_mark_eV": -6.2, "upper_mark_eV": -0.3}, "Zn 3d": {"electrons_per_atom": 9.9, "centre_eV": -8.33, "lower_mark_eV": -8.5, "upper_mark_eV": -8.1}, "Al 3p": {"electrons_per_atom": 2.5, "centre_eV": -3.94, "lower_mark_eV": -8.7, "upper_mark_eV": -1.0}, "Si 3p": {"electrons_per_atom": 3.2, "centre_eV": -3.33, "lower_mark_eV": -6.1, "upper_mark_eV": -1.3}}, "states_at_the_fermi_level_per_eV_per_atom": 0.52, "mean_states_per_eV_per_atom_in_ranges_from_the_fermi_level": {"−1.5 to 0 eV": 0.35, "−0.3 to 0 eV": 0.45, "0 to 0.3 eV": 0.46, "0 to 1.5 eV": 0.61}, "shares_at_the_fermi_level_percent": {"Sc 3d": 61, "Al 3p": 15, "Si 3p": 10, "Zn 3d": 1, "the rest": 14}, "states_at_the_fermi_level_per_eV_per_atom_of_its_element": {"Sc 3d": 0.94, "Zn 3d": 0.024, "Al 3p": 0.24, "Si 3p": 0.22}}, "structure": {"cell": {"a": 6.725, "c": 3.934}, "sites": [["Sc", "3f", 0.4036, 0, 0], ["Zn", "1a", 0, 0, 0], ["Al", "3g", 0.7504, 0, 0.5], ["Si", "2d", "1/3", "2/3", 0.5]], "relaxed_in": "r²SCAN", "starting_structure": "a calculated one from the Alexandria database"}, "ground_state": {"method": "r²SCAN", "program": "our DFT code", "energy_above_hull_meV_per_atom": 23, "magnetic_order": "none"}, "notes_on_the_results": {"notes": ["Within 1.5 eV of the Fermi level the density of states, per eV and atom and averaged over about 0.1 eV, is highest (0.98) at +0.90 eV. Within 1.5 eV of the Fermi level it is lowest (0.14) at −1.20 eV."]}, "run_times": {"this_property": ["Our DFT code, r²SCAN single point with density of states (9 atoms, 324 k-points, 2,057-point k-mesh for the density of states): 47 s on 4 vCPUs (AMD EPYC)."]}}